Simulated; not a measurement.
{"formula": "AgNiF5", "space_group": "C2/c", "property": "band gap and magnetic moments under pressure", "method": {"name": "r²SCAN+U (U = 2.4 eV on Ni), from cells of slightly less and more volume with the shape and atoms relaxed, at 0 K", "program": "dft", "known_error": "In our tests of r²SCAN on nine mostly stiff crystals without moments, the gap's dE/d ln V was on average 1.0 eV from the measured one and its dE/dP 7 meV per GPa, though a soft crystal's error per GPa can be many times that, and those tests say nothing of a magnet's slopes."}, "notes": ["The remaining notes are on the crystal's structure and ground state.", "A non-collinear magnetic order, of which none was calculated, may be lower.", "In our tests on five chlorides and bromides, the gap in r²SCAN with a U was up to 1.5 eV too narrow. We have tested no fluoride, whose gap may be several eV too narrow.", "r²SCAN+U can choose the wrong magnetic order, or give one to a crystal that really has none."], "structure": {"cell": {"a": 7.083, "b": 7.5, "c": 7.498, "beta": 112.05}, "sites": [["Ag", "4a", 0, 0, 0], ["Ni", "4b", 0, 0.5, 0], ["F", "4e", 0, 0.4412, 0.25], ["F", "8f", 0.0374, 0.2483, 0.9493], ["F", "8f", 0.1996, 0.0503, 0.3827]], "relaxed_in": "r²SCAN+U (U = 2.4 eV on Ni)", "starting_structure": "a calculated one, made by putting other elements into a structure from the Materials Project or the Crystallography Open Database and relaxing it with the learned potential PET-OMat"}, "values": {"gap_slope_with_pressure_meV_per_GPa": -35.8, "gap_slope_with_log_volume_eV": 1.51, "least_direct_gap_slope_with_log_volume_eV": 1.37, "log_moment_slope_with_log_volume": -0.03, "hydrostatic_bulk_modulus_GPa": 42.3}, "ground_state": {"method": "r²SCAN+U", "program": "dft", "energy_above_hull_meV_per_atom": 19, "band_gap_eV": 0.76, "magnetic_order": "antiferromagnetic"}, "notes_on_the_results": {"notes": ["With 2% less and more volume (steps of 0.02 in ln V), and the shape and atoms relaxed, in the same magnetic order, the pressure changes by +0.88 and −0.81 GPa, which is a bulk modulus of 42.3 GPa. Each 1% of volume changes a by 0.28%, b by 0.35% and c by 0.29%, and the angles too.", "The r²SCAN+U gap changes by −30 meV when squeezed and by +30 meV when stretched, so dE/d ln V is 1.51 eV and dE/dP is −35.8 meV per GPa.", "The least direct gap changes by −27 meV when squeezed and by +27 meV when stretched, so its dE/d ln V is 1.37 eV and its dE/dP is −32.4 meV per GPa.", "The integral of the spin density's size, which is 0.29 μB per atom, changes by +0.07% when squeezed and by −0.07% when stretched, so d ln m/d ln V is −0.03."]}, "run_times": {"this_property": ["r²SCAN+U relaxation in a fixed cell, 7 runs (28 atoms, 120 k-points, spin-polarised): from 37 s (2 steps) to 91 s (4 steps) on 16 vCPUs (AMD EPYC), summing to 6.7 min.", "r²SCAN+U single point with band energies, 3 runs (28 atoms, 120 k-points, bands at 40 k-points, spin-polarised): 35 to 44 s each on 16 vCPUs (AMD EPYC), summing to 2.0 min.", "Together these used 2.3 vCPU-hours."]}}